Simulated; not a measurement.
{"material": "amorphous SiO₂/largely crystalline HfO₂ with an oxide layer of 50% Be and 50% P", "family": "dipole layers between amorphous silica and largely crystalline hafnia", "design": {"dopant": "Be", "codopant": "P", "share": 50}, "added_cations_1e14_per_cm2": {"Be": 3.63, "P": 3.63}, "method": "Learned potentials made this structure. NEP89 quenched the two films, and PET-MAD relaxed them, and then, with every mass set to 25 u, melted the middle of the stack at 5000 K, held it at 3200 K for 4.5 ps, cooled it to 1400 K in 9 ps and then to 100 K, and relaxed it. r²SCAN at 500 eV (PAW, Γ point, dipole correction) then relaxed it for up to 12 steps, towards 0.12 eV/Å. Atoms tagged 0 stayed where the potentials put them, and those tagged 2 moved as one body. The undoped stacks' and crystalline oxides' values were calculated beforehand in the DFT code, with the same PAW files. A threshold shift is the vacuum step of a blank, which is the same stack with a layer of HfO₂, less this stack's. In trials with P alone, no chain of bonds joined the silica to the hafnia in 3 of 16 cells. The shift of such a cell is that of two separate faces with the oxide between them, and not of a bonded gate stack.", "check_against_measurements": "This method missed its check: for six elements, differences between mean shifts were 0.32 V off, where 0.25 was allowed and predicting no change gives 0.44. That supports a large change's direction, and not its size. The other quantities are unchecked. No measured shift was compared for Be. No measured shift was compared for P.", "limits": "There is no silicon channel, gate metal or fixed charge, and the layer was put at the interface by hand. The potentials have no explicit long-range electrostatics. PET-MAD's energies favour large dipoles more than r²SCAN's do, so it probably exaggerates differences between layers. The slab's free faces can set its gap. The melt's height is fixed by an assumed volume for each oxide, which the added thickness mostly repeats.", "note": "This is one small glass. Its step scatters from glass to glass by 0.6 to 1.2 V, depending on the layer, so only the mean of many is a prediction. A state's shares are as the DFT code divides it among the atoms, and another division would give other shares.", "zero_of_the_shifts": "The blank only adds HfO₂ to HfO₂, which should shift nothing, yet its vacuum step lies 0.26 ± 0.05 V from that of the stack with no layer, for an unknown cause. So the zero of these shifts is unsure by about that much, and those from the blank were mostly more negative than the measured ones. This layer's mean shift is negative from the blank and positive from the stack with no layer, so the calculation doesn't show which way it moves a threshold.", "threshold_shift_of_all_cells_V": {"mean": -0.254, "standard_error": 0.106, "cells": 126, "mean_from_the_stack_with_no_layer": 0.026}, "r2SCAN": {"vacuum_step_hafnia_less_silica_eV": -1.88, "slab_gap_eV": 4.175, "highest_filled_state_shares": {"O": 0.94, "Si": 0.04, "Hf": 0.0, "Be": 0.02, "P": 0.0}, "lowest_empty_state_shares": {"O": 0.38, "Si": 0.0, "Hf": 0.61, "Be": 0.0, "P": 0.0}, "threshold_shift_V": 0.484, "largest_force_left_eV_per_angstrom": 0.096, "dopants": {"Be": {"effective_coordination_number": 2.86, "oxygen_bond_angstrom": 1.528, "share_of_its_oxygens_on_Si": 0.42, "share_of_its_oxygens_on_Hf": 0.08}, "P": {"effective_coordination_number": 3.96, "oxygen_bond_angstrom": 1.533, "share_of_its_oxygens_on_Si": 0.12, "share_of_its_oxygens_on_Hf": 0.44}}, "Si_O_Si_bridges": 44, "oxygens_on_one_Si": 8, "O_O_bonds": 0}, "structure_from_the_learned_potentials": {"cell_angstrom": [10.5, 10.5, 29.0], "elements": "O O Si O Si O O O O O Si Si O O O O O O O Si O O Si O O O O O Si O O O O Si O Si O Si O O Si O O O Si O O O Si O Si Si Si Si Si O O O O O O O O O Si Si Si Si O Si O Si O O O Hf O O O O O O O Hf Hf O O O O O Hf Hf O O O O O O Hf Hf O O Hf O Hf O O Hf Hf O Hf Hf O O Hf O Hf O O Hf O O O O O O Hf O Hf O O Hf O O O Hf O Hf Hf O O Hf Hf O Be O O O O O O Be P O P O O O O Be O O P O Be P", "tags": "1110110010000111110001001100101010111010100110110100000000110000011111112122121211122221112122111121111112211221122212222121222211221112112221121111111111111111111111", "positions_angstrom": [[2.679, 3.651, 11.832], [10.232, 4.617, 9.509], [1.167, 0.7, 9.211], [2.556, 7.418, 8.713], [2.694, 2.077, 11.48], [0.193, 0.925, 15.078], [2.048, 0.667, 7.886], [3.734, 3.728, 5.952], [1.274, 9.666, 9.804], [0.396, 8.59, 7.668], [4.088, 7.032, 8.362], [5.14, 9.681, 6.833], [4.251, 5.845, 7.275], [4.148, 1.583, 11.102], [4.902, 9.678, 15.502], [8.145, 3.889, 12.417], [0.211, 7.276, 9.906], [0.83, 5.512, 11.691], [7.866, 5.01, 7.563], [4.957, 4.532, 6.636], [5.914, 10.472, 8.035], [8.296, 10.441, 9.143], [1.022, 4.642, 8.526], [4.654, 8.32, 7.572], [6.552, 1.825, 12.318], [6.527, 9.198, 10.379], [7.579, 8.41, 7.864], [7.849, 2.363, 8.302], [2.924, 0.435, 13.876], [9.134, 9.117, 5.791], [2.138, 1.362, 12.85], [1.551, 3.405, 7.614], [7.172, 4.165, 9.936], [1.189, 8.236, 9.016], [8.358, 8.38, 12.156], [10.201, 5.888, 10.574], [5.52, 7.809, 12.147], [7.139, 3.821, 8.382], [3.467, 6.111, 11.705], [9.204, 5.132, 5.42], [2.318, 5.074, 11.203], [6.347, 9.361, 5.758], [3.873, 10.435, 6.16], [2.264, 4.963, 9.558], [6.831, 8.793, 11.963], [7.524, 7.031, 5.677], [6.071, 5.421, 11.791], [10.27, 1.352, 8.749], [2.306, 0.413, 6.302], [1.66, 1.753, 10.309], [7.704, 5.474, 6.014], [7.001, 9.549, 8.858], [0.225, 5.644, 5.808], [2.143, 3.384, 6.072], [7.676, 8.526, 6.238], [5.615, 3.677, 7.853], [6.231, 4.824, 5.608], [2.024, 1.841, 5.569], [4.958, 6.726, 9.694], [8.771, 1.871, 10.86], [0.423, 7.21, 5.352], [0.58, 5.734, 7.401], [1.295, 9.807, 5.636], [1.266, 4.502, 5.243], [0.193, 8.676, 6.076], [4.991, 6.532, 11.318], [7.515, 4.894, 11.315], [8.764, 1.448, 9.291], [8.681, 5.996, 11.073], [8.049, 2.277, 12.25], [6.575, 9.808, 13.24], [5.806, 0.024, 14.454], [9.173, 6.887, 21.922], [6.549, 1.122, 15.386], [7.423, 9.639, 23.696], [5.676, 8.35, 23.316], [3.71, 0.409, 20.187], [2.177, 4.367, 21.732], [3.854, 9.316, 18.228], [3.927, 1.957, 23.755], [0.3, 5.173, 15.654], [4.07, 5.685, 20.085], [5.608, 0.875, 18.033], [9.179, 3.108, 23.32], [0.424, 0.523, 22.222], [5.681, 4.358, 21.736], [0.429, 1.957, 23.749], [0.455, 3.003, 19.437], [8.541, 0.252, 17.613], [8.599, 3.189, 16.456], [9.174, 8.351, 23.315], [9.27, 10.145, 19.498], [3.92, 9.641, 23.69], [7.424, 7.199, 23.743], [3.888, 3.206, 19.392], [0.361, 9.559, 18.077], [0.607, 0.413, 20.157], [9.063, 5.332, 18.136], [7.425, 5.768, 22.216], [7.268, 1.887, 17.123], [7.402, 0.289, 20.112], [4.628, 5.779, 15.822], [5.59, 9.984, 19.582], [8.994, 8.257, 19.366], [2.26, 2.133, 19.658], [3.922, 7.201, 23.742], [3.925, 4.396, 23.688], [2.164, 5.769, 19.383], [9.629, 9.132, 16.545], [0.42, 9.642, 23.687], [3.923, 5.77, 22.216], [8.9, 5.083, 16.223], [7.388, 3.129, 19.073], [7.429, 1.955, 23.757], [3.925, 0.523, 22.228], [0.426, 4.398, 23.684], [7.696, 7.023, 18.63], [5.679, 9.609, 21.738], [2.176, 6.889, 21.918], [5.679, 3.105, 23.323], [2.178, 1.637, 21.934], [2.739, 0.968, 15.413], [5.674, 6.883, 21.926], [0.323, 5.54, 20.141], [2.172, 9.613, 21.732], [9.177, 4.362, 21.733], [2.178, 3.109, 23.318], [5.678, 1.634, 21.941], [4.043, 0.262, 16.962], [5.644, 3.507, 16.728], [9.176, 1.637, 21.936], [7.426, 0.52, 22.229], [4.531, 0.717, 13.539], [8.614, 7.429, 16.724], [1.991, 7.639, 19.207], [2.174, 8.353, 23.312], [6.27, 8.321, 18.913], [5.628, 4.285, 19.562], [0.424, 5.772, 22.21], [7.429, 4.395, 23.691], [9.169, 9.612, 21.736], [9.297, 4.074, 19.666], [2.069, 9.572, 19.275], [0.425, 7.202, 23.738], [5.159, 1.418, 12.157], [8.878, 1.732, 13.582], [2.364, 0.96, 18.065], [7.007, 5.328, 15.57], [0.486, 7.87, 13.149], [1.196, 2.965, 16.468], [8.788, 9.985, 14.889], [9.752, 8.741, 12.616], [1.529, 8.174, 14.211], [2.611, 4.502, 15.103], [9.641, 0.473, 14.062], [7.382, 5.6, 20.116], [0.803, 8.579, 15.513], [6.036, 5.599, 17.89], [2.432, 9.394, 13.752], [3.323, 5.874, 15.02], [2.518, 7.065, 14.488], [10.157, 10.254, 12.842], [5.773, 5.01, 16.436], [2.004, 5.081, 17.498], [1.346, 1.628, 15.777], [1.546, 4.407, 16.17]]}, "structure_after_r2SCAN": {"cell_angstrom": [10.5, 10.5, 29.0], "elements": "O O Si O Si O O O O O Si Si O O O O O O O Si O O Si O O O O O Si O O O O Si O Si O Si O O Si O O O Si O O O Si O Si Si Si Si Si O O O O O O O O O Si Si Si Si O Si O Si O O O Hf O O O O O O O Hf Hf O O O O O Hf Hf O O O O O O Hf Hf O O Hf O Hf O O Hf Hf O Hf Hf O O Hf O Hf O O Hf O O O O O O Hf O Hf O O Hf O O O Hf O Hf Hf O O Hf Hf O Be O O O O O O Be P O P O O O O Be O O P O Be P", "tags": "1110110010000111110001001100101010111010100110110100000000110000011111112122121211122221112122111121111112211221122212222121222211221112112221121111111111111111111111", "positions_angstrom": [[2.713, 3.583, 11.776], [10.23, 4.602, 9.502], [1.111, 0.686, 9.162], [2.556, 7.418, 8.713], [2.599, 2.031, 11.354], [0.021, 0.843, 14.918], [2.048, 0.667, 7.886], [3.734, 3.728, 5.952], [1.255, 9.672, 9.801], [0.396, 8.59, 7.668], [4.088, 7.032, 8.362], [5.14, 9.681, 6.833], [4.251, 5.845, 7.275], [4.002, 1.436, 10.933], [4.691, 9.57, 15.331], [8.001, 3.838, 12.44], [0.224, 7.257, 9.918], [0.836, 5.44, 11.692], [7.866, 5.01, 7.563], [4.957, 4.532, 6.636], [5.914, 10.472, 8.035], [8.239, 10.445, 9.286], [1.022, 4.642, 8.526], [4.654, 8.32, 7.572], [6.446, 1.749, 12.019], [6.412, 9.132, 10.317], [7.579, 8.41, 7.864], [7.849, 2.363, 8.302], [2.751, 0.37, 13.706], [9.134, 9.117, 5.791], [1.976, 1.291, 12.678], [1.551, 3.405, 7.614], [7.162, 4.198, 9.93], [1.189, 8.236, 9.016], [8.197, 8.291, 12.098], [10.22, 5.858, 10.58], [5.365, 7.827, 12.131], [7.139, 3.821, 8.382], [3.445, 6.047, 11.723], [9.204, 5.132, 5.42], [2.316, 5.013, 11.189], [6.347, 9.361, 5.758], [3.873, 10.435, 6.16], [2.265, 4.959, 9.55], [6.695, 8.76, 11.896], [7.524, 7.031, 5.677], [6.078, 5.476, 11.798], [10.205, 1.251, 8.63], [2.306, 0.413, 6.302], [1.514, 1.829, 10.206], [7.704, 5.474, 6.014], [7.001, 9.549, 8.858], [0.225, 5.644, 5.808], [2.143, 3.384, 6.072], [7.676, 8.526, 6.238], [5.615, 3.677, 7.853], [6.231, 4.824, 5.608], [2.024, 1.841, 5.569], [4.934, 6.687, 9.693], [8.822, 1.948, 10.823], [0.423, 7.21, 5.352], [0.58, 5.734, 7.401], [1.295, 9.807, 5.636], [1.266, 4.502, 5.243], [0.193, 8.676, 6.076], [4.939, 6.512, 11.311], [7.497, 4.898, 11.322], [8.755, 1.446, 9.28], [8.72, 5.941, 11.134], [7.93, 2.242, 12.141], [6.459, 9.82, 13.13], [5.597, -0.051, 14.318], [8.832, 6.697, 21.709], [6.309, 1.052, 15.254], [7.082, 9.45, 23.482], [5.335, 8.161, 23.103], [3.364, 0.228, 19.973], [1.837, 4.177, 21.519], [3.542, 9.155, 18.012], [3.586, 1.767, 23.541], [-0.024, 5.018, 15.44], [3.742, 5.503, 19.873], [5.316, 0.711, 17.869], [8.839, 2.918, 23.107], [0.084, 0.333, 22.008], [5.34, 4.169, 21.522], [0.088, 1.767, 23.536], [0.121, 2.852, 19.226], [8.248, 0.071, 17.44], [8.333, 3.022, 16.331], [8.833, 8.162, 23.101], [8.946, 9.941, 19.312], [3.58, 9.451, 23.477], [7.084, 7.009, 23.529], [3.529, 3.027, 19.193], [0.044, 9.338, 17.91], [0.285, 0.242, 19.944], [8.722, 5.174, 17.906], [7.084, 5.578, 22.003], [7.01, 1.727, 17.017], [7.076, 0.099, 19.91], [4.315, 5.615, 15.656], [5.263, 9.797, 19.385], [8.669, 8.058, 19.154], [1.9, 1.94, 19.428], [3.581, 7.011, 23.529], [3.584, 4.206, 23.475], [1.83, 5.595, 19.18], [9.337, 8.937, 16.37], [0.08, 9.452, 23.473], [3.583, 5.58, 22.003], [8.576, 4.906, 15.992], [7.07, 2.954, 18.899], [7.088, 1.765, 23.544], [3.585, 0.333, 22.015], [0.086, 4.208, 23.47], [7.367, 6.845, 18.396], [5.338, 9.42, 21.524], [1.835, 6.7, 21.705], [5.339, 2.915, 23.109], [1.837, 1.447, 21.721], [2.564, 0.924, 15.232], [5.334, 6.694, 21.712], [-0.018, 5.384, 19.926], [1.832, 9.423, 21.519], [8.837, 4.172, 21.519], [1.837, 2.919, 23.105], [5.337, 1.444, 21.728], [3.774, 0.117, 16.777], [5.289, 3.352, 16.657], [8.835, 1.448, 21.723], [7.086, 0.33, 22.016], [4.365, 0.633, 13.366], [8.274, 7.256, 16.498], [1.717, 7.464, 19.039], [1.833, 8.163, 23.098], [5.946, 8.148, 18.721], [5.274, 4.116, 19.327], [0.083, 5.582, 21.997], [7.089, 4.206, 23.477], [8.828, 9.423, 21.522], [8.965, 3.93, 19.444], [1.758, 9.392, 19.058], [0.085, 7.012, 23.525], [5.048, 1.304, 11.96], [8.654, 1.634, 13.501], [2.028, 0.785, 17.82], [6.667, 5.084, 15.376], [0.302, 7.812, 12.993], [0.971, 2.868, 16.315], [8.617, 9.88, 14.736], [9.594, 8.697, 12.475], [1.323, 8.109, 14.074], [2.291, 4.411, 14.863], [9.462, 0.39, 13.925], [7.062, 5.426, 19.902], [0.567, 8.481, 15.368], [5.717, 5.47, 17.699], [2.223, 9.337, 13.634], [3.043, 5.756, 14.825], [2.308, 7.005, 14.354], [9.97, 10.21, 12.68], [5.444, 4.836, 16.27], [1.697, 5.027, 17.261], [1.16, 1.521, 15.651], [1.252, 4.309, 15.952]]}, "run_times": ["melt and quench of 2 cells with the learned potential PET-MAD, 64 runs (166 atoms): 2,256 to 5,092 s each on 4 vCPUs (AMD EPYC, Intel Xeon).", "r²SCAN relaxation, 126 runs (166 atoms): 120 to 810 s each on 16 vCPUs (AMD EPYC, Intel Xeon).", "HSE06 single point, 4 runs (166 atoms): 592 to 668 s each on 16 vCPUs (AMD EPYC, Intel Xeon)."]}